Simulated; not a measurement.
{"formula": "ThOTe", "space_group": "P4/nmm", "property": "the gap in a hybrid made for molecules, with unscreened exchange at long range", "method": {"name": "a long-range corrected hybrid, starting from the crystal as relaxed in r²SCAN", "program": "dft", "settings": {"hybrid": "CAM-B3LYP"}, "run_in": "CAM-B3LYP", "as_run": ["The DFT code calculated the crystal as relaxed in r²SCAN, with no atom moved, in CAM-B3LYP, which has 19% exact exchange at short range and 65% at long range, with parameters fitted to molecules."], "in_general": "CAM-B3LYP (Yanai et al., 2004) and LC-ωPBE (Vydrov and Scuseria, 2006) lack a crystal's screening. Spin–orbit coupling and zero-point motion are left out. Allowing for those, in our tests CAM-B3LYP's gaps were 1 to 3 eV too wide in semiconductors and main-group oxides, and LC-ωPBE's 4 to 5, reaching 5 and 7 with partly filled d shells. CAM-B3LYP was within about 1 eV in alkali halides and alkaline-earth fluorides. The DFT code gives the levels and the moments. Our own scripts find the band edges, taking levels between the k-mesh's points from a like hybrid of shorter range.", "caveats": ["Spin–orbit coupling, which is left out, may narrow this gap. In our tests on 257 tellurides, pooled over methods from PBE and r²SCAN to hybrids and G₀W₀, it took 0.2 eV off the gap in the median, and up to 0.6."]}, "notes": ["The DFT code calculated the crystal as relaxed in r²SCAN, with no atom moved, in CAM-B3LYP, which has 19% exact exchange at short range and 65% at long range, with parameters fitted to molecules."], "structure": {"origin_choice": 2, "cell": {"a": 4.041, "c": 8.969}, "sites": [["Th", "2c", 0.25, 0.25, 0.1466], ["O", "2a", 0.75, 0.25, 0], ["Te", "2c", 0.25, 0.25, 0.6724]], "relaxed_in": "r²SCAN", "starting_structure": "a measured one from the Crystallography Open Database"}, "values": {"band_gap_by_CAM-B3LYP_in_eV": 4.07}, "notes_on_the_results": {"notes": ["Band gap (CAM-B3LYP): 4.07 eV, direct, at Γ. Spin–orbit coupling, which is left out, may narrow this gap. In our tests on 257 tellurides, pooled over methods from PBE and r²SCAN to hybrids and G₀W₀, it took 0.2 eV off the gap in the median, and up to 0.6. r²SCAN's own gap is 1.10 eV, and direct."]}, "run_times": {"this_calculation": ["CAM-B3LYP single point (6 atoms, 147 k-points): 22 s on 16 vCPUs (AMD EPYC).", "The DFT code, double-range-separated hybrid single point with band energies (6 atoms, 147 k-points, bands at 1 k-point): 24 s on 16 vCPUs (AMD EPYC).", "Together these used 12 vCPU-minutes."]}}